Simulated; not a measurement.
{"formula": "CeMn2I8", "space_group": "C2/m", "property": "orbital make-up of the electronic states", "method": {"name": "r²SCAN+U+rVV10 (U = 1.7 eV on Mn), with Löwdin's projections of the states", "program": "our DFT code", "known_error": "In our tests on eleven compounds of Cr to Ni, VASP's U, which acts on other orbitals than our DFT code's, gave the d states 1 to 9 points more of the valence edge, in one made the lowest empty state another band's, and moved the d states' centre up by up to 0.4 eV and the anion's p down by up to 0.6 in the five where those were compared, while another choice of orbitals often changes a share by 10 to 60% of itself."}, "notes": ["Our DFT code projects the states on free atoms' orbitals, made orthogonal by Löwdin's method, and our own script averages over energy, so counts and shares are approximate.", "A shell's centre is the mean energy of the middle 80% of its filled states, over all its element's atoms, and its marks are the means around their 10% and 90% points. Its count includes its share of the bonds, so a formally empty shell has one too.", "Energies are from the valence-band top, and states are counted down to −12 eV, or −17 for Ce 5d and I 5p. A shell may have gaps between its marks, so its centre is a mean and needn't be a level. Weight in a distant band can pull a mark far out, and the centre too.", "The U lowers the filled states of the shell that it acts on and raises the empty ones, so these figures depend on its size.", "The shares of the highest filled and the lowest empty state are means over any states that are degenerate with them. Those within 0.3 eV can differ, since a flatter band nearby can outweigh that state.", "The rest of the states lies in shells that aren't named, such as most elements' outer s, or in no orbital, as between the atoms. Most metals' empty p shells aren't projected on, so their neighbours' counts and shares take in part of that weight.", "The d shell of Ce is wide enough to take in part of the neighbours' states, so its weight in the filled states can be too high.", "These states are calculated without spin–orbit coupling, which would split Ce 4f and I 5p.", "The remaining notes are on the crystal's structure and ground state.", "r²SCAN leaves the 4f electron of trivalent Ce at the Fermi level, which can make an insulator a metal. A partly filled 4f shell has several states in r²SCAN, and a calculation can end in one that is up to 0.1 eV per atom above the lowest.", "In our tests on five chlorides and bromides, the gap in r²SCAN with a U was up to 1.5 eV too narrow.", "With spin–orbit coupling a gap in r²SCAN+U+rVV10 is usually too narrow, so it needn't be nearer the real one than the gap without.", "r²SCAN+U+rVV10 can choose the wrong magnetic order, or give one to a crystal that really has none."], "caution": "The crystal's structure or ground state is in some doubt; see the notes after the results.", "structure": {"cell": {"a": 11.775, "b": 11.582, "c": 8.075, "beta": 115.25}, "sites": [["Ce", "2a", 0, 0, 0], ["Mn", "4i", 0.3402, 0, 0.3728], ["I", "4i", 0.1313, 0, 0.7623], ["I", "4i", 0.474, 0, 0.7418], ["I", "8j", 0.1861, 0.1859, 0.2376]], "relaxed_in": "r²SCAN+U+rVV10 (U = 1.7 eV on Mn)", "starting_structure": "a calculated one from the Alexandria database"}, "values": {"filled_shells": {"Ce 5d": {"electrons_per_atom": 2.1, "centre_eV": null, "lower_mark_eV": null, "upper_mark_eV": -1.0}, "Ce 4f": {"electrons_per_atom": 1.1, "centre_eV": -0.69, "lower_mark_eV": -1.5, "upper_mark_eV": -0.3}, "Mn 3d": {"electrons_per_atom": 5.3, "centre_eV": -3.84, "lower_mark_eV": -4.2, "upper_mark_eV": -1.6}, "I 5p": {"electrons_per_atom": 5.3, "centre_eV": -1.52, "lower_mark_eV": -3.0, "upper_mark_eV": -0.4}}, "shares_within_0.3_eV_of_the_valence_band_top_percent": {"I 5p": 92, "Ce 4f": 5, "Ce 5d": 2, "Mn 3d": 1, "the rest": 1}, "shares_within_0.3_eV_of_the_conduction_band_bottom_percent": {"Ce 4f": 96, "I 5p": 3}, "shares_of_the_highest_filled_state_percent": {"I 5p": 95, "Ce 5d": 3, "Mn 3d": 2}, "shares_of_the_lowest_empty_state_percent": {"Ce 4f": 100}}, "ground_state": {"method": "r²SCAN+U+rVV10", "program": "our DFT code", "energy_above_hull_meV_per_atom": 106, "magnetic_order": "antiferromagnetic"}, "notes_on_the_results": {"notes": ["Part of Ce 5d lies far down, among the s bands, which pull its lower mark down to −10.5 eV, and can pull its centre too, which comes out at −2.69 eV, so neither is given as a value.", "The remaining notes are on the crystal's structure and ground state.", "The ground state's band edges weren't searched for again with spin–orbit coupling, so its gap with that may be too wide.", "Its Ce comes out tetravalent, with no moment, which is doubtful in a compound without N, O, F or Cl: in our tests Ce was trivalent in all 30 such compounds that had a gap and a measured structure, though most of their formulas ask for that. So the real crystal, if it exists, may have moments on Ce, and then a narrower gap or none, whatever the method's usual error."]}, "run_times": {"this_property": ["Our DFT code, r²SCAN+U+rVV10 single point with density of states (22 atoms, 48 k-points, 196-point k-mesh for the density of states, spin-polarised): 4.7 min on 16 vCPUs (Intel Xeon)."]}}